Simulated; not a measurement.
{"formula": "Ag2SiTe3", "space_group": "Cmc2_1", "property": "Raman spectrum", "method": {"name": "harmonic modes at Γ, from force constants by displacements in r²SCAN+rVV10, and Born charges and Raman tensors by perturbation theory in r²SCAN, with Placzek's formula for a powder's areas at 532 nm and 300 K, off resonance", "program": "The DFT code, with our own scripts for the modes, their symmetries and their areas", "known_error": "In our tests on 40 insulators, half of 110 measured Raman lines were met within 1.4%, and nine in ten within 7%; the line of largest area was the one that is measured strongest in 8 of 10 crystals (whose spectra we took from memory), and no efficiency was set against a measured one."}, "notes": ["Strongest means of largest area. Widths aren't calculated, and a narrow line may stand taller.", "Only a few kinds of bond are examined in naming a mode's motion, so it may also stretch others.", "Stability away from Γ wasn't calculated.", "The values leave out spin–orbit coupling.", "The remaining notes are on the crystal's structure and ground state.", "r²SCAN+rVV10 puts Cu's and Ag's filled d levels too high, so such a compound's gap is typically 0.6 to 1.1 eV too narrow, and can close."], "caution": "Some of these results are doubtful; see the notes after them.", "structure": {"cell": {"a": 13.09, "b": 7.636, "c": 7.179}, "sites": [["Ag", "8b", 0.159, 0.1581, 0], ["Si", "4a", 0, 0.3399, 0.472], ["Te", "4a", 0, 0.3473, 0.8393], ["Te", "8b", 0.1593, 0.186, 0.3817]], "relaxed_in": "r²SCAN+rVV10", "starting_structure": "a calculated one from the Alexandria database"}, "values": {"lines_allowed_by_symmetry": 33, "strongest_line_cm-1": 135, "strongest_line_percent_of_area": 23, "strongest_line_efficiency_1e-9_per_cm_per_sr": 8700, "total_efficiency_1e-9_per_cm_per_sr": 38000, "lines": [{"frequency_cm-1": 22, "symmetry": "A2", "area_percent_of_strongest": null, "kinetic_energy_and_motion": "Ag 54%, Te 45%"}, {"frequency_cm-1": 26, "symmetry": "A1", "area_percent_of_strongest": null, "kinetic_energy_and_motion": "Ag 51%, Te 47%"}, {"frequency_cm-1": 31, "symmetry": "A2", "area_percent_of_strongest": null, "kinetic_energy_and_motion": "Ag 61%, Te 39%"}, {"frequency_cm-1": 33, "symmetry": "B1", "area_percent_of_strongest": null, "kinetic_energy_and_motion": "Ag 60%, Te 40%"}, {"frequency_cm-1": 46, "symmetry": "B2", "area_percent_of_strongest": null, "kinetic_energy_and_motion": "Ag 64%, Te 34%"}, {"frequency_cm-1": 47, "symmetry": "A1", "area_percent_of_strongest": null, "kinetic_energy_and_motion": "Ag 66%, Te 31%"}, {"frequency_cm-1": 51, "symmetry": "B1", "area_percent_of_strongest": "<1", "kinetic_energy_and_motion": "Ag 56%, Te 40%"}, {"frequency_cm-1": 60, "symmetry": "A2", "area_percent_of_strongest": 13, "kinetic_energy_and_motion": "Te 48%, Ag 45%"}, {"frequency_cm-1": 60, "symmetry": "B2", "area_percent_of_strongest": 18, "kinetic_energy_and_motion": "Ag 52%, Te 43%"}, {"frequency_cm-1": 80, "symmetry": "A1", "area_percent_of_strongest": 11, "kinetic_energy_and_motion": "Te 65%, Ag 24%"}, {"frequency_cm-1": 93, "symmetry": "B1", "area_percent_of_strongest": 6, "kinetic_energy_and_motion": "Ag 50%, Te 48%"}, {"frequency_cm-1": 99, "symmetry": "A2", "area_percent_of_strongest": "<1", "kinetic_energy_and_motion": "Te 80%, Ag 18%"}, {"frequency_cm-1": 101, "symmetry": "B2", "area_percent_of_strongest": 2, "kinetic_energy_and_motion": "Ag 71%, Te 27%"}, {"frequency_cm-1": 111, "symmetry": "A2", "area_percent_of_strongest": 1, "kinetic_energy_and_motion": "Te 54%, Ag 45%"}, {"frequency_cm-1": 111, "symmetry": "B1", "area_percent_of_strongest": "<1", "kinetic_energy_and_motion": "Te 73%, Ag 27%"}, {"frequency_cm-1": 112, "symmetry": "A1", "area_percent_of_strongest": 6, "kinetic_energy_and_motion": "Ag 55%, Te 41%"}, {"frequency_cm-1": 124, "symmetry": "B2", "area_percent_of_strongest": 21, "kinetic_energy_and_motion": "Te 78%, Ag 18%"}, {"frequency_cm-1": 133, "symmetry": "B2", "area_percent_of_strongest": 2, "kinetic_energy_and_motion": "Te 78%, Ag 21%"}, {"frequency_cm-1": 133, "symmetry": "A2", "area_percent_of_strongest": 21, "kinetic_energy_and_motion": "Te 62%, Ag 37%"}, {"frequency_cm-1": 135, "symmetry": "A1", "area_percent_of_strongest": 100, "kinetic_energy_and_motion": "Te 73%, Ag 26%"}, {"frequency_cm-1": 137, "symmetry": "B1", "area_percent_of_strongest": 31, "kinetic_energy_and_motion": "Te 66%, Ag 33%"}, {"frequency_cm-1": 142, "symmetry": "B2", "area_percent_of_strongest": 3, "kinetic_energy_and_motion": "Te 71%, Ag 29%"}, {"frequency_cm-1": 142, "symmetry": "A2", "area_percent_of_strongest": 1, "kinetic_energy_and_motion": "Te 61%, Ag 39%"}, {"frequency_cm-1": 144, "symmetry": "B1", "area_percent_of_strongest": 5, "kinetic_energy_and_motion": "Te 60%, Ag 40%"}, {"frequency_cm-1": 144, "symmetry": "A1", "area_percent_of_strongest": 18, "kinetic_energy_and_motion": "Te 69%, Ag 30%"}, {"frequency_cm-1": 146, "symmetry": "A1", "area_percent_of_strongest": 97, "kinetic_energy_and_motion": "Te 85%"}, {"frequency_cm-1": 154, "symmetry": "B2", "area_percent_of_strongest": "<1", "kinetic_energy_and_motion": "Te 89%"}, {"frequency_cm-1": 272, "symmetry": "A1", "area_percent_of_strongest": 13, "kinetic_energy_and_motion": "Si 84%, Te 16%; stretches Si–Te"}, {"frequency_cm-1": 292, "symmetry": "B2", "area_percent_of_strongest": 7, "kinetic_energy_and_motion": "Si 91%; stretches Si–Te"}, {"frequency_cm-1": 333, "symmetry": "A1", "area_percent_of_strongest": 38, "kinetic_energy_and_motion": "Si 88%; stretches Si–Te"}, {"frequency_cm-1": 336, "symmetry": "B2", "area_percent_of_strongest": 14, "kinetic_energy_and_motion": "Si 89%; stretches Si–Te"}, {"frequency_cm-1": 366, "symmetry": "B1", "area_percent_of_strongest": 4, "kinetic_energy_and_motion": "Si 87%; stretches Si–Te"}, {"frequency_cm-1": 371, "symmetry": "A2", "area_percent_of_strongest": 3, "kinetic_energy_and_motion": "Si 88%; stretches Si–Te"}], "optical_modes_by_where_symmetry_allows_them": {"Raman": "8A2", "Raman and infrared": "9A1 + 7B1 + 9B2"}, "mean_electronic_permittivity": 10.17}, "ground_state": {"method": "r²SCAN+rVV10", "program": "dft", "energy_above_hull_meV_per_atom": 22, "magnetic_order": "none"}, "notes_on_the_results": {"notes": ["Its lines under 50 cm⁻¹ aren't counted among the strongest, in the shares or in the efficiencies. They lie close to the laser's own line, and their areas go nearly as the inverse square of an unsure frequency. As calculated, and in percent of the strongest line above 50 cm⁻¹, those areas are under 1 at 22, 24 at 26, 9 at 31, 24 at 33, 10 at 46 and 19 at 47 cm⁻¹.", "The line at 146 cm⁻¹ is 97% as strong as the strongest, so a small error could make them change places.", "A spectrum might not resolve the strongest and the line at 136.8 cm⁻¹. As one line, they would have an efficiency of 11434 × 10⁻⁹ per cm and steradian, but only vibrations that symmetry makes equal count as one line here.", "In the vibration at 135 cm⁻¹, with the largest move of an atom taken as 0.1 Å, the first-order changes of length include +0.04 to +0.07 Å for Si–Te (2.48 to 2.64 Å long, and changing most at 2.64) and −0.17 to +0.06 Å for Ag–Te (2.75 to 2.79 Å long, and changing most at 2.75).", "For the three strongest lines above 50 cm⁻¹, the sites with at least 15% of the kinetic energy are: Te2 (51%), Ag (26%) and Te1 (23%) in the A1 line at 135 cm⁻¹; Te2 (59%) and Te1 (26%) in the A1 line at 146 cm⁻¹; Si (88%) in the A1 line at 333 cm⁻¹. An element's sites are numbered in the structure's order.", "With a least direct gap of only 0.94 eV in r²SCAN+rVV10, the Raman strengths are rough, and in our test a gap of 1.2 eV gave ZnO the wrong strongest line. They grow fast as a gap narrows, so any error in the gap shows in them, and a laser of 2.33 eV that is near the real gap, or above it, gives other strengths, by resonance.", "Polar modes are given at their transverse frequencies, with only the Raman area that is scattered within about 15 cm⁻¹ of those. Their longitudinal and oblique waves scatter at other frequencies, up to 378 cm⁻¹, and are left out of the lines, the total and the shares.", "The remaining notes are on the crystal's structure and ground state.", "Another structure of this formula, one built by analogy with a form of Ag₂SiS₃, in space group P2_1/c, lies 7 meV per atom below the crystal."]}, "run_times": {"this_property": ["r²SCAN+rVV10 finite-difference Γ-point phonons with their ground state (12 atoms, 72 k-points): 3.5 min on 16 vCPUs (AMD EPYC).", "r²SCAN DFPT permittivity and Born charges with their ground state (12 atoms, 72 k-points, further k-points of its own for the field's response): 2.0 min on 16 vCPUs (AMD EPYC).", "r²SCAN DFPT Raman tensors and χ⁽²⁾ with their ground state (12 atoms, 36 k-points, 288-point k-mesh for the density and further k-points of its own for the field's response): 17 min on 16 vCPUs (AMD EPYC).", "Together these used 5.9 vCPU-hours."]}}